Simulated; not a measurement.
{"formula": "KNa2AuS2", "space_group": "Pnnm", "property": "relaxed structure and formation energy", "method": {"name": "r²SCAN+rVV10", "program": "dft"}, "notes": ["The values with spin–orbit coupling rest on a further run, with no atom moved. All the others leave it out.", "The hull is built from a list of measured and predicted phases of these elements, in the same method. Most of those were relaxed by a learned potential and then loosely by DFT, which in a few left the potential's cell as it was.", "In our tests the cohesive energies of 22 transition metals missed by 0.4 eV per atom on average, and a compound carries its elements' errors in proportion.", "The formation energy is relative to bcc K, bcc Na, fcc Au and orthorhombic S₈.", "Our list of phases has no other structure of this formula, so none was compared.", "The gap in r²SCAN+rVV10 is typically 20 to 30% too narrow, by our tests.", "With spin–orbit coupling a gap in r²SCAN+rVV10 is usually too narrow, so it needn't be nearer the real one than the gap without."], "caution": "Some of these results are doubtful; see the notes after them.", "structure": {"cell": {"a": 7.41, "b": 7.565, "c": 5.025}, "sites": [["K", "2a", 0, 0, 0], ["Na", "4g", 0.362, 0.2612, 0], ["Au", "2c", 0, 0.5, 0], ["S", "4g", 0.2694, 0.6533, 0]], "relaxed_in": "r²SCAN+rVV10", "before_relaxation": {"source": "a calculated one from the Alexandria database", "space_group": "Pnnm", "cell": {"a": 6.882, "b": 10.807, "c": 4.656}, "sites": [["K", "2a", 0, 0, 0], ["Na", "4g", 0.4324, 0.2088, 0], ["Au", "2c", 0, 0.5, 0], ["S", "4g", 0.2493, 0.6452, 0]]}}, "values": {"formation_energy_eV_per_atom": -1.033, "energy_above_hull_meV_per_atom": 28, "cohesive_energy_eV_per_atom": 3.23, "band_gap_eV": 2.95, "gap_is_direct": false, "least_direct_gap_eV": 3.08, "density_g_per_cm3": 4.08, "volume_Å3_per_atom": 23.47, "magnetic_order": "none", "formation_energy_with_spin_orbit_eV_per_atom": -1.028, "band_gap_with_spin_orbit_eV": 2.82, "least_direct_gap_with_spin_orbit_eV": 3.0, "dimensions_of_bonding": 3, "is_polar": false, "nearest_neighbours_Å": {"Au–S": 2.31, "Na–S": 2.81, "K–S": 3.25}, "neighbours": {"K": "6 S (4 at 3.25 and 2 at 3.30 Å) and 6 Na (4 at 3.26 and 2 at 3.33 Å) [KS₆ octahedron, angles 79 to 101°]", "Na": "4 S (1 at 2.81, 2 at 2.82 and 1 at 3.04 Å) [NaS₄, with angles of 90, 102, 114 and 126°]", "Au": "2 S at 2.31 Å (180° apart)", "S": "1 Au at 2.31 Å, 4 Na (1 at 2.81, 2 at 2.82 and 1 at 3.04 Å) and 3 K (2 at 3.25 and 1 at 3.30 Å)"}, "shortest_distances_of_other_pairs_Å": {"Na–Au": 3.23, "K–Au": 3.78}, "lowest_mixture_of_other_formulas": [{"formula": "Na3AuS2", "space_group": "R-3c", "share_of_atoms": 0.667, "formation_energy_eV_per_atom": -1.036, "structure_is_from": "the Materials Project"}, {"formula": "K3AuS2", "space_group": "R-3c", "share_of_atoms": 0.333, "formation_energy_eV_per_atom": -1.112, "structure_is_by_analogy": true}], "energy_above_that_mixture_meV_per_atom": 28}, "notes_on_the_results": {"notes": ["DFT reaches this structure both by itself and after a learned potential has taken the relaxation's first steps. No distortion of lower symmetry was looked for, except any that an order of spins or orbitals brings, so the crystal may be unstable against one.", "The crystal's relaxation moved far from the starting structure.", "Through its 4 S, Na shares an edge with 1 Na, and corners with 10 Na (Na–S–Na 106 to 126°). That count leaves out K and Au.", "No moments survive from a start with parallel spins.", "The band gap is indirect, from the zone-boundary point k = (0.5, 0.5, 0) to a point near k = (0.31, 0.38, 0.5). The least direct gap lies at the zone-boundary point k = (0.5, 0.5, 0.5). Here k is in the reciprocal axes of the conventional cell."], "on_the_method": {"known_error": "On compounds with a large volume per atom in our tests, it missed measured formation enthalpies by 0.06 eV per atom and volumes by 1.7% on average. Its competing phases and elements may have used any of our builds. Put on one zero, their energies agreed within 0.13 meV per atom in nine of ten, but about one magnetic run in fifty ended in another state."}}, "run_times": {"relaxation_and_ground_state": ["The learned potential PET-MAD, first guess at the structure, which DFT may not use (12 atoms): 16 s on 4 vCPUs (AMD EPYC).", "r²SCAN+rVV10 single point, 4 runs (12 atoms): from 8 s (24 k-points) to 37 s (144 k-points) on 4 vCPUs (Intel Xeon), summing to 87 s.", "r²SCAN+rVV10 relaxation (12 atoms, 45 k-points, 6 steps): 17 s on 16 vCPUs (Intel Xeon).", "r²SCAN+rVV10 relaxation, 2 runs (12 atoms, 24 k-points): 15 s (2 steps) and 42 s (11 steps) on 4 vCPUs (Intel Xeon).", "r²SCAN+rVV10 single point with band energies (12 atoms, 45 k-points, bands at 77 k-points): 5 s on 16 vCPUs (AMD EPYC).", "r²SCAN+rVV10 single point with band energies, 3 runs (12 atoms, 45 k-points): from 12 s (bands at 21 k-points) to 22 s (bands at 35 k-points) on 4 vCPUs (Intel Xeon), summing to 48 s.", "r²SCAN+rVV10+SOC single point with band energies, 2 runs (12 atoms, 24 k-points): 10 s (with a search for the band edges over many further k-points) and 11 s (bands at 13 k-points) on 16 vCPUs (Intel Xeon).", "Together these used 25 vCPU-minutes."]}}